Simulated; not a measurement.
{"formula": "ZnInAlTe3Se", "space_group": "P1", "property": "surface energy and band edges", "of": {"face": "(0 1 1)", "terminations": ["Zn, with Te at 0.75 Å beneath it as cut", "Te, with In at 0.88 Å beneath it as cut"]}, "method": {"name": "r²SCAN+rVV10 on a slab", "program": "dft"}, "notes": ["The cut breaks 5.0 Zn–Te (2.65 to 2.67 Å) and 2.5 In–Te (2.79 Å) bonds per nm², for the two new faces together.", "The slab's two sides differ, so its energy and stress are their means, and any pair of numbers is in the order of the terminations.", "The slab is bare and stoichiometric. A learned potential (PET-OMat) chose its cut.", "The values leave out spin–orbit coupling.", "The remaining notes are on the crystal's structure and ground state.", "The gap in r²SCAN+rVV10 is typically 20 to 30% too narrow, by our tests.", "With spin–orbit coupling a gap in r²SCAN+rVV10 is usually too narrow, so it needn't be nearer the real one than the gap without."], "caution": "Some of these results are doubtful; see the notes after them.", "structure": {"cell": {"a": 5.923, "b": 5.919, "c": 7.312, "alpha": 66.11, "beta": 66.42, "gamma": 89.5}, "sites": [["Zn", "1a", 0, 0, 0], ["In", "1a", 0.7546, 0.2362, 0.4863], ["Al", "1a", 0.5191, 0.4771, 0.0029], ["Te", "1a", 0.1608, 0.6351, 0.2533], ["Te", "1a", 0.3626, 0.401, 0.7401], ["Te", "1a", 0.9152, 0.8378, 0.7411], ["Se", "1a", 0.6182, 0.1055, 0.2369]], "relaxed_in": "r²SCAN+rVV10", "starting_structure": "a calculated one from the Open Quantum Materials Database", "slab": {"atoms": 28, "thickness_A": 21.2, "surface_cell": {"a": 5.92, "b": 7.31, "gamma": 113.1}}}, "values": {"mean_surface_energy_J_per_m2": null, "ionisation_energy_eV": null, "electron_affinity_eV": null}, "ground_state": {"method": "r²SCAN+rVV10", "program": "dft", "energy_above_hull_meV_per_atom": 32, "magnetic_order": "none"}, "notes_on_the_results": {"notes": ["As cut, the slab has an electric field inside, from a polar cut or from charge that passes between its sides, and it wasn't relaxed. Another termination of this face needn't have one. Such a field tilts a slab's levels, and makes its energy depend on its thickness. So its figures are unreliable, and none is given as a value."], "on_the_method": {"known_error": "None applies, since it gives no value."}}, "run_times": {"this_property": ["The learned potential PET-OMat, first guess at the structure, which DFT may not use (7 atoms): 11 s on 4 vCPUs (AMD EPYC).", "The learned potential PET-OMat, screening and relaxations of candidate slabs, 5 runs (at most 128 atoms): from 48 s (1 face) to 2.8 min (13 faces) on 16 vCPUs, summing to 6.4 min.", "r²SCAN+rVV10 single point, 30 runs: from 8 s (14 atoms, 90 k-points) to 9.7 min (56 atoms, 50 k-points, cell with vacuum) on 16 vCPUs, summing to 58 min.", "r²SCAN+rVV10 single point, 6 runs: from 27 s to 66 s (both of those: 7 atoms, 60 k-points) on 4 vCPUs (Intel Xeon), summing to 4.3 min.", "r²SCAN+rVV10 relaxation in a fixed cell, 2 runs (cell with vacuum): 78 s (42 atoms, 6 k-points, 5 steps) and 2.8 min (56 atoms, 8 k-points, 6 steps) on 16 vCPUs (Intel Xeon).", "r²SCAN+rVV10 single point with band energies (56 atoms, 15 k-points, bands at 22 k-points, cell with vacuum): 1.7 min on 16 vCPUs (AMD EPYC).", "r²SCAN+rVV10 single point with band energies, 2 runs (7 atoms, bands at 1 k-point): 22 s (36 k-points) and 26 s (48 k-points) on 4 vCPUs (Intel Xeon).", "HSE06 single point with band energies (7 atoms, 48 k-points, bands at 3 k-points): 27 s on 16 vCPUs (AMD EPYC).", "HSE06 single point (42 atoms, 6 k-points, cell with vacuum): 2.9 min on 16 vCPUs (Intel Xeon).", "Together these used 20 vCPU-hours.", "These runs were for 10 cuts of its faces together."]}}